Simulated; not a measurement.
{"formula": "Ga2VBr2Cl6", "space_group": "P-3", "property": "altermagnetism and spin splitting", "method": {"name": "r²SCAN+U+rVV10 (U = 1 eV on V)", "program": "dft", "known_error": "Its classing of a given order agreed with a second analysis for all 137 antiferromagnets in our tests, so it is as sure as the calculated order and structure."}, "notes": ["These values belong to the calculated collinear order, which may well not be the real one, and another order would have others.", "The remaining notes are on the crystal's structure and ground state.", "In our tests on five chlorides and bromides, the gap in r²SCAN with a U was up to 1.5 eV too narrow.", "r²SCAN+U+rVV10 can choose the wrong magnetic order, or give one to a crystal that really has none."], "structure": {"cell": {"a": 6.122, "c": 10.609}, "sites": [["Ga", "2d", "1/3", "2/3", 0.2138], ["V", "1a", 0, 0, 0], ["Br", "2d", "1/3", "2/3", 0.4258], ["Cl", "6g", -0.0066, 0.3275, 0.138]], "relaxed_in": "r²SCAN+U+rVV10 (U = 1 eV on V)", "starting_structure": "a calculated one from the Alexandria database"}, "values": {"is_altermagnet": false, "largest_spin_moment_within_a_sphere_μB": 2.49}, "ground_state": {"method": "r²SCAN+U+rVV10", "program": "dft", "energy_above_hull_meV_per_atom": 41, "magnetic_order": "antiferromagnetic"}, "notes_on_the_results": {"notes": ["In the calculated order, spins are opposed in 2/3 of the V–V pairs at 6.12 Å. The real crystal's pattern can be another.", "It isn't an altermagnet, since a translation takes one spin's atoms to the other's, which makes the two spins' bands the same at every k-point. None of the orders that were searched is one."]}}